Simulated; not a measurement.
{"formula": "BaGeO3", "space_group": "P-62m", "property": "orbital make-up of the electronic states", "method": {"name": "r²SCAN, with Löwdin's projections of the states", "program": "our DFT code", "known_error": "In our tests on 61 crystals, our DFT code and VASP agreed within 0.05 eV on a centre and 1 point on a share nine times in ten, but another choice of orbitals often changes a share by 10 to 60% of itself, and typically moves a centre by 0.1 eV, or by 0.3 for an early metal's d and 0.7 for a metal's p."}, "notes": ["Our DFT code projects the states on free atoms' orbitals, made orthogonal by Löwdin's method, and our own script averages over energy, so counts and shares are approximate.", "A shell's centre is the mean energy of the middle 80% of its filled states, over all its element's atoms, and its marks are the means around their 10% and 90% points. Its count includes its share of the bonds, so a formally empty shell has one too.", "What a shell has below the lowest energy that is counted, as in the 2s bands of N, O and F, is left out, so its count can be short.", "Energies are from the valence-band top, and states are counted down to −12 eV, or −17 for Ba 5p and Ge 4s. A shell may have gaps between its marks, so its centre is a mean and needn't be a level. Weight in a distant band can pull a mark far out, and the centre too.", "The shares of the highest filled and the lowest empty state are means over any states that are degenerate with them. Those within 0.3 eV can differ, since a flatter band nearby can outweigh that state.", "The empty d shell of Ba is projected on for the shares, and not for the counts.", "The d shell of Ba is wide enough to take in part of the neighbours' states, so its weight in the filled states can be too high.", "These states are calculated without spin–orbit coupling, which would split Ba 5p.", "The remaining notes are on the crystal's structure and ground state.", "The gap in r²SCAN is typically 20 to 30% too narrow, by our tests."], "caution": "Some of these results are doubtful; see the notes after them.", "structure": {"cell": {"a": 7.327, "c": 5.81}, "sites": [["Ba", "3f", 0.3365, 0, 0], ["Ge", "3g", 0.7412, 0, 0.5], ["O", "3g", 0.229, 0, 0.5], ["O", "6i", 0.6428, 0, 0.2316]], "relaxed_in": "r²SCAN", "starting_structure": "a calculated one from the Alexandria database"}, "values": {"filled_shells": {"Ba 5p": {"electrons_per_atom": 5.9, "centre_eV": -10.27, "lower_mark_eV": -10.5, "upper_mark_eV": -9.6}, "Ge 4s": {"electrons_per_atom": 0.6, "centre_eV": -6.53, "lower_mark_eV": -10.8, "upper_mark_eV": -4.0}, "Ge 4p": {"electrons_per_atom": 1.0, "centre_eV": -3.38, "lower_mark_eV": -5.8, "upper_mark_eV": -1.3}, "O 2p": {"electrons_per_atom": 5.2, "centre_eV": -1.63, "lower_mark_eV": -5.0, "upper_mark_eV": -0.4}}, "shares_within_0.3_eV_of_the_valence_band_top_percent": {"O 2p": 95, "Ba 5d": 2, "the rest": 3}, "shares_within_0.3_eV_of_the_conduction_band_bottom_percent": {"Ge 4s": 10, "O 2p": 8, "Ba 5d": 3, "Ge 4p": 1, "the rest": 78}, "shares_of_the_highest_filled_state_percent": {"O 2p": 97, "Ba 5d": 1, "the rest": 2}, "shares_of_the_lowest_empty_state_percent": {"Ge 4s": 9, "O 2p": 6, "Ba 5d": 3, "the rest": 81}}, "ground_state": {"method": "r²SCAN", "program": "our DFT code", "energy_above_hull_meV_per_atom": 77, "magnetic_order": "none"}, "notes_on_the_results": {"notes": ["The highest energy at which Ba 5p holds most of the states is −10.01 eV, and the next band begins 2.75 eV above that.", "The rest of the states lies in shells that aren't named, such as most elements' outer s, or in no orbital, as between the atoms. At the conduction-band bottom it is so large that the named shells are a poor description. Most metals' empty p shells aren't projected on, so their neighbours' counts and shares take in part of that weight.", "The remaining notes are on the crystal's structure and ground state.", "The crystal lies 77 meV per atom above another structure of this formula, one from OQMD in space group C2/c.", "Another structure of this formula, one from the Materials Project in space group P2_12_12_1, lies 62 meV per atom below the crystal."]}, "run_times": {"this_property": ["Our DFT code, r²SCAN single point with density of states, 2 runs (15 atoms, 80 k-points, 810-point k-mesh for the density of states): 18 to 26 s each on 16 vCPUs (AMD EPYC).", "Of these, the runs added for the analysis of the shells (methods run: r²SCAN) used 4.8 vCPU-minutes.", "Of these, the runs added for the analysis of the band edges (methods run: r²SCAN) used 6.9 vCPU-minutes.", "A calculation may also rest on runs that weren't added for it."]}}